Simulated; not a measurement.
{"formula": "ScZr3", "space_group": "Imm2", "property": "electric field gradients and quadrupole couplings", "method": {"name": "r²SCAN", "program": "dft", "known_error": "In our tests on 74 crystals, 83 quadrupole couplings of various elements lay typically 10% from the measured ones, and within 25% four times in five, though small ones can be far off."}, "notes": ["The gradients are for atoms at rest. Vzz is the tensor's principal value of largest size. A coupling is the size of eQVzz/h, for the isotope's tabulated quadrupole moment Q (Stone, IAEA, INDC(NDS)-0833, 2021). A site's number counts its element's sites in the structure's order."], "caution": "Some of these results are doubtful; see the notes after them.", "values": {"sites": {"Sc": {"Vzz_1e21_V_per_m2": 1.77, "asymmetry": 0.79, "Vzz_axis": "along b", "isotope": "45Sc", "quadrupole_coupling_size_MHz": 9.4, "highest_NQR_line_MHz": 1.88}, "Zr1": {"Vzz_1e21_V_per_m2": -4.55, "asymmetry": 1.0, "isotope": "91Zr", "quadrupole_coupling_size_MHz": 19.4, "highest_NQR_line_MHz": 5.12}, "Zr2": {"Vzz_1e21_V_per_m2": 6.61, "asymmetry": 0.05, "isotope": "91Zr", "quadrupole_coupling_size_MHz": 28.2, "highest_NQR_line_MHz": 8.44}}}, "structure": {"cell": {"a": 3.259, "b": 10.246, "c": 5.66}, "sites": [["Sc", "2a", 0, 0, 0], ["Zr", "2b", 0, 0.5, 0.0044], ["Zr", "4d", 0, 0.2507, 0.6714]], "relaxed_in": "r²SCAN", "starting_structure": "a calculated one from the Alexandria database"}, "ground_state": {"method": "r²SCAN", "program": "dft", "energy_above_hull_meV_per_atom": 19, "magnetic_order": "none"}, "notes_on_the_results": {"notes": ["At Zr1 and Zr2, a coarser mesh of k-points may change the gradient by up to a quarter, or by 0.04 × 10²¹ V/m² where it is small.", "Where the asymmetry is near 1, Vzz's sign and axis say little.", "The remaining notes are on the crystal's structure and ground state.", "Another structure of this formula, one from the Materials Project in space group P6_3/mmc, lies 12 meV per atom below the crystal."]}, "run_times": {"this_property": ["r²SCAN single point with electric field gradients, 2 runs (4 atoms): 15 s (4,096 k-points) and 48 s (12,288 k-points) on 16 vCPUs (Intel Xeon)."]}}